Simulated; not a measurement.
{"formula": "ScCuAu4", "space_group": "P4/mmm", "property": "band gap", "method": {"name": "HSE06, without phonons or spin–orbit coupling", "program": "dft", "known_error": "In our tests HSE06 closed several narrow gaps, of up to 0.3 eV, and an optical one of 0.75 eV. A zero can also be false where the real crystal has a lower symmetry."}, "values": {"band_gap_eV": 0.0, "band_gap_with_spin_orbit_eV": null}, "structure": {"cell": {"a": 3.436, "c": 8.712}, "sites": [["Sc", "1a", 0, 0, 0], ["Cu", "1d", 0.5, 0.5, 0.5], ["Au", "2g", 0, 0, 0.3446], ["Au", "2h", 0.5, 0.5, 0.1726]], "relaxed_in": "r²SCAN", "starting_structure": "a calculated one from the Open Quantum Materials Database"}, "ground_state": {"method": "r²SCAN", "program": "dft", "energy_above_hull_meV_per_atom": 89, "band_gap_eV": 0.0, "band_gap_with_spin_orbit_eV": 0.0, "magnetic_order": "none"}, "notes_on_the_results": {"notes": ["HSE06 with spin–orbit coupling wasn't run, since so plain a metal would have no gap with it either."]}, "run_times": {"this_property": ["HSE06 single point with band energies (6 atoms, 128 k-points, bands at 4 k-points): 35 s on 16 vCPUs (Intel Xeon)."]}}